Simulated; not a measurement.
{"formula": "BP", "space_group": "F-43m", "property": "the elastic constants, and the bulk, shear and Young's moduli", "method": {"name": "small strains, starting from the crystal as relaxed in BEEF-vdW", "program": "VASP 6.6.1", "run_in": "BEEF-vdW", "as_run": ["VASP strained the relaxed crystal, in BEEF-vdW."], "in_general": "The cell is strained slightly along each independent direction, its atoms are relaxed, and the elastic constants are read from the stresses, in the ground state's own method and magnetic order. The moduli are Hill's means for a dense polycrystal at 0 K. They say how a perfect crystal gives at first, and nothing of when it yields or breaks. Our DFT code, VASP or ABINIT gives the forces and stresses, and our own scripts fit the constants to them. Outside our DFT code they also relax the atoms, and they correct VASP's stress for its cutoff."}, "notes": ["VASP strained the relaxed crystal, in BEEF-vdW."], "structure": {"cell": {"a": 4.548}, "sites": [["B", "4a", 0, 0, 0], ["P", "4c", 0.25, 0.25, 0.25]], "relaxed_in": "BEEF-vdW", "starting_structure": "a measured one from the Crystallography Open Database"}, "values": {"bulk_modulus_in_GPa": 161, "shear_modulus_in_GPa": 165, "Young's_modulus_in_GPa": 368}, "notes_on_the_results": {"notes": ["Elastic constants in GPa (atoms relaxed under strains of about 1%): C₁₁ = 342, C₁₂ = 70.5, C₄₄ = 187.", "A polycrystal, by Hill's mean: bulk modulus 161 GPa, shear modulus 165 GPa, Young's modulus 368 GPa, Poisson's ratio 0.12."]}, "run_times": {"this_calculation": ["The learned potential PET-OMat, finite-difference Hessian to precondition DFT's relaxation, 2 runs (2 atoms): 10 s each on 4 vCPUs (AMD EPYC).", "VASP, BEEF-vdW relaxation in a fixed cell for the elastic constants, 2 runs (2 atoms, 9×9×9 k-mesh, 2 steps): 16 to 18 s each on 16 vCPUs (AMD EPYC).", "Together these used 10 vCPU-minutes."]}}